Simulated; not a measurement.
{"formula": "K3LiPa2Se6", "space_group": "C2/m", "property": "relaxed structure and formation energy", "method": {"name": "r²SCAN+rVV10", "program": "dft", "known_error": "On compounds of Pa to Cm in our tests, with or without rVV10, it missed over 50 measured formation enthalpies by 0.07 to 0.08 eV per atom and 147 volumes by 2.2% on average. Its competing phases and elements may have used any of our builds. Put on one zero, their energies agreed within 0.13 meV per atom in nine of ten, but about one magnetic run in fifty ended in another state."}, "notes": ["A learned potential took the relaxation's first steps, and DFT finished it. No distortion of lower symmetry was looked for, except any that an order of spins or orbitals brings, so the crystal may be unstable against one.", "The values with spin–orbit coupling rest on a further run, with no atom moved and the spins started along c. All the others leave it out. With Pa to Cm we haven't tested the coupling's effect on the formation energy against measurement, and it can differ much between functionals and between programs.", "The hull is built from a list of measured and predicted phases of these elements, in the same method. Most of those were relaxed by a learned potential and then loosely by DFT, which in a few left the potential's cell as it was.", "In our tests the cohesive energies of Th to Cm missed by up to 1 eV per atom.", "A label such as K1 counts that element's sites, in the structure's order.", "The formation energy is relative to bcc K, bcc Li, tetragonal Pa and trigonal Se.", "Our list of phases has no other structure of this formula, so none was compared.", "Few compounds of Pa have been made, so a missing competing phase is likelier than usual.", "A partly filled 5f shell has several states in r²SCAN, and a calculation can end in one that is up to 0.1 eV per atom above the lowest, with another gap and another ranking of the magnetic orders.", "The moments on protactinium are the spins alone, without the orbital moment, which opposes the spin and is usually as large or larger. The real moments on protactinium, and their order, may be quite different, or they may vanish.", "Protactinium has no stable isotope, so this crystal is radioactive.", "With spin–orbit coupling a gap in r²SCAN+rVV10 is usually too narrow, so it needn't be nearer the real one than the gap without.", "r²SCAN+rVV10 can choose the wrong magnetic order, or give one to a crystal that really has none."], "structure": {"cell": {"a": 7.335, "b": 12.708, "c": 7.897, "beta": 107.92}, "sites": [["K", "2a", 0, 0, 0], ["K", "4g", 0, 0.3389, 0], ["Li", "2d", 0, 0.5, 0.5], ["Pa", "4h", 0, 0.1672, 0.5], ["Se", "4i", 0.2268, 0, 0.7062], ["Se", "8j", 0.2414, 0.3283, 0.7092]], "relaxed_in": "r²SCAN+rVV10", "before_relaxation": {"source": "a calculated one from the Alexandria database", "space_group": "C2/m", "cell": {"a": 7.349, "b": 12.733, "c": 8.034, "beta": 107.68}, "sites": [["K", "2a", 0, 0, 0], ["K", "4g", 0, 0.3381, 0], ["Li", "2d", 0, 0.5, 0.5], ["Pa", "4h", 0, 0.1671, 0.5], ["Se", "4i", 0.2241, 0, 0.7033], ["Se", "8j", 0.2407, 0.3277, 0.7051]]}}, "values": {"formation_energy_eV_per_atom": -1.631, "energy_above_hull_meV_per_atom": 1, "cohesive_energy_eV_per_atom": 4.49, "band_gap_eV": 0.9, "gap_is_direct": true, "least_direct_gap_eV": 0.9, "density_g_per_cm3": 5.03, "volume_Å3_per_atom": 29.19, "magnetic_order": "antiferromagnetic", "kind_of_order_is_decided_in_this_method": true, "net_moment_μB_per_formula_unit": 0.0, "formation_energy_with_spin_orbit_eV_per_atom": -1.629, "band_gap_with_spin_orbit_eV": 0.7, "dimensions_of_bonding": 3, "is_polar": false, "nearest_neighbours_Å": {"Pa–Se": 2.87, "Li–Se": 2.95, "K–Se": 3.24}, "neighbours": {"K1": "6 Se (2 at 3.24 and 4 at 3.31 Å) [KSe₆ octahedron, angles 79 to 101°]", "K2": "6 Se (2 at 3.27, 2 at 3.28 and 2 at 3.31 Å) [KSe₆ octahedron, angles 79 to 103°]", "Li": "6 Se (2 at 2.95 and 4 at 2.97 Å) [LiSe₆ octahedron, angles 85 to 95°]", "Pa": "6 Se (4 at 2.87 and 2 at 2.88 Å) [PaSe₆ octahedron, angles 85 to 93°]", "Se1": "2 Pa at 2.88 Å, 1 Li at 2.95 Å and 3 K (1 at 3.24 and 2 at 3.28 Å)", "Se2": "2 Pa at 2.87 Å, 1 Li at 2.97 Å and 3 K (1 at 3.27 and 2 at 3.31 Å)"}, "lowest_mixture_of_other_formulas": [{"formula": "K2PaSe3", "space_group": "C2/m", "share_of_atoms": 0.667, "formation_energy_eV_per_atom": -1.662, "structure_is_from": "Alexandria"}, {"formula": "KLiPa2Se5", "space_group": "I4/mcm", "share_of_atoms": 0.25, "formation_energy_eV_per_atom": -1.619, "structure_is_from": "Alexandria"}, {"formula": "Li2Se", "space_group": "Fm-3m", "share_of_atoms": 0.083, "formation_energy_eV_per_atom": -1.42, "structure_is_from": "the Materials Project"}], "energy_above_that_mixture_meV_per_atom": 1}, "notes_on_the_results": {"notes": ["Through its 6 Se, Li shares edges with 6 Pa. Through its 6 Se, Pa shares edges with 3 Li and 3 Pa. That count leaves out K.", "The band gap is direct, at the zone-boundary point k = (0.5, 0.5, −0.5). The valence bands are as high at the zone-boundary point k = (0, 1, 0), to within 0.01 eV. r²SCAN puts the filled 5f levels of protactinium too high and the empty ones too low, so the real gap may be much wider than r²SCAN's. Here k is in the reciprocal axes of the conventional cell."]}, "run_times": {"relaxation_and_ground_state": ["The learned potential PET-MAD, first guess at the structure, which DFT may not use (12 atoms): 13 s on 4 vCPUs (AMD EPYC).", "r²SCAN+rVV10 single point (12 atoms, 30 k-points, spin-polarised): 2.7 min on 4 vCPUs (Intel Xeon).", "r²SCAN+rVV10 relaxation, 4 runs (12 atoms, spin-polarised): from 38 s (4×4×4 k-mesh, 6 steps) to 43 s (4×4×4 k-mesh, 5 steps) on 16 vCPUs (Intel Xeon), summing to 2.7 min.", "r²SCAN+rVV10 single point, 12 runs (spin-polarised): from 14 s (12 atoms, 4×4×4 k-mesh, light settings) to 54 s (12 atoms, 192 k-points) on 16 vCPUs (Intel Xeon), summing to 5.8 min.", "r²SCAN+rVV10 single point (12 atoms, 4×4×4 k-mesh, light settings): 23 s on 4 vCPUs (Intel Xeon).", "r²SCAN+rVV10 single point with band energies, 3 runs (12 atoms, spin-polarised): from 23 s (36 k-points, bands at 9 k-points) to 2.1 min (108 k-points, bands at 112 k-points) on 16 vCPUs (Intel Xeon), summing to 3.3 min.", "r²SCAN+rVV10+SOC single point with band energies, 2 runs (12 atoms, 36 k-points): 55 s (bands at 9 k-points) and 1.8 min (with a search for the band edges over many further k-points) on 16 vCPUs (Intel Xeon).", "Together these used 4.1 vCPU-hours."]}}